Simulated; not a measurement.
{"formula": "KOH", "space_group": "P2_1/c", "property": "lattice thermal conductivity", "of": {"temperature_K": 600}, "method": {"name": "the phonons' Boltzmann equation with three-phonon, four-phonon and isotope scattering, and wave-like tunnelling between branches, on forces from r²SCAN", "program": "The DFT code, phono3py 4.13 and FourPhonon 1.3, with our own scripts for the force constants", "known_error": "In our tests near 300 K, some in PBEsol, crystals that were too anharmonic for this method or had imaginary modes came out at 0.3 to 4 times the measured value."}, "notes": ["Wavevectors q are in the reciprocal axes of the conventional cell.", "The remaining notes are on the crystal's structure and ground state.", "The gap in r²SCAN is typically 20 to 30% too narrow, by our tests."], "caution": "Some of these results are doubtful; see the notes after them.", "structure": {"cell": {"a": 5.607, "b": 3.966, "c": 7.843, "beta": 110.81}, "sites": [["K", "4e", 0.2202, 0.2486, 0.4307], ["O", "4e", 0.2889, 0.7309, 0.1992], ["H", "4e", 0.4319, 0.6128, 0.733]], "relaxed_in": "r²SCAN", "starting_structure": "a measured one, of the deuterated compound, from the Crystallography Open Database"}, "values": {"conductivity_W_per_m_K": null}, "ground_state": {"method": "r²SCAN", "program": "dft", "energy_above_hull_meV_per_atom": 0, "magnetic_order": "none"}, "notes_on_the_results": {"notes": ["The conductivity isn't settled, since in displacements as large as thermal motion's at 600 K the cubic forces are 40.5% of the harmonic ones, and we trust force constants of the lattice at rest only up to 30%. The fitted force constants give no imaginary phonon.", "Its phonons' widths are on average 43.8% of their frequencies, counting none as over 100%, where we trust this perturbation theory only up to 8%. Without four-phonon scattering, whose calculated rates are unsure once they are so high, the mean width would be 11.0%. The solution itself came to 1.87 W/(m K), as a mean over directions. That and the figures below may be far off, and count as no values. In our tests, crystals that were too anharmonic mostly came out at 0.4 to 0.9 times their measured conductivities, but CuI at 4 times. The force constants were fitted to the forces in 118 randomly displaced supercells, with Born charges found by perturbation theory with r²SCAN.", "By direction, the solution came to 2.48 W/(m K) along a, 2.15 along b and 0.75 along c, and its principal values are 0.75, 2.15 and 2.70. The lowest lies 1° from c.", "The heat capacity is 2.49 MJ/(m³ K). In displacements as large as classical thermal motion's, the cubic forces are 41% of the harmonic ones. The strongest bonds set that figure, which says little of a loosely held atom. Over all the modes, most of which carry little heat, the phonons' widths are on average 43.8% of their frequencies, and would be 11.0% without four-phonon scattering. Four-phonon collisions make 54% of the scattering of those that carry the heat.", "Half of the heat is carried by phonons below 64 cm⁻¹, and nine tenths below 143, in a spectrum that reaches 3590 and whose widest gap runs from 1033 to 3523. Half is carried by free paths of over 1.3 nm, in modes that hold 1.8% of the heat capacity. Half is carried by phonons that are faster than 2.7 km/s, and half by those that live longer than 0.48 ps. These medians follow whichever modes still carry the heat, so more scattering can raise them. Those figures are of the mean over directions. In the worst one, half of the heat is carried by modes that hold 1.3% of the heat capacity, and the carriers' velocities have a median component that way of 1.9 km/s, and their lifetimes a median of 0.37 ps. In the best, those are 0.56%, 1.8 km/s and 0.70 ps.", "By frequency, in steps of 25 cm⁻¹ from zero, the shares of the heat are 11, 29, 19, 16, 11, 6, 1, 2 and 2%, with 4% above 225. By branch, counted from the lowest at each wavevector, the first 6 carry 18, 26, 21, 6, 5 and 4%, and the other 30 together 21%.", "These are the 8 modes with the largest shares of the heat on this mesh of 819 wavevectors, each with its number of equivalent wavevectors, its frequency, speed and lifetime, and their joint share: branch 2 at q = (0, 1/13, 1/7), ×4, 26 cm⁻¹, 3.0 km/s, 7.7 ps, 3.4%; branch 2 at q = (1/9, 0, 0), ×2, 21 cm⁻¹, 2.9 km/s, 12 ps, 2.9%; branch 3 at q = (0, 1/13, 0), ×2, 32 cm⁻¹, 4.8 km/s, 4.2 ps, 2.8%; branch 3 at q = (1/9, 1/13, 0), ×4, 47 cm⁻¹, 4.8 km/s, 2.1 ps, 2.4%; branch 3 at q = (0, 0, 1/7), ×2, 32 cm⁻¹, 5.1 km/s, 2.7 ps, 1.9%; branch 1 at q = (0, 1/13, 0), ×2, 19 cm⁻¹, 3.0 km/s, 6.0 ps, 1.6%; branch 2 at q = (1/9, 1/13, −1/7), ×4, 31 cm⁻¹, 3.0 km/s, 3.2 ps, 1.4%; branch 3 at q = (1/9, 0, 0), ×2, 30 cm⁻¹, 4.2 km/s, 2.7 ps, 1.4%. The modes nearest Γ also stand for the longer waves that the mesh misses, so their shares, and those of the lowest frequencies, depend on the mesh. The four-phonon rates are sampled at random, so the lifetime and share of a mode that is scattered mostly that way can be far off.", "It would be 37% higher without four-phonon scattering, the same with one isotope of each element, and the same by relaxation times, which treat every collision as resisting the flow. Tunnelling between modes gives 79% of it, or 1.5 W/(m K), which is left out of the shares of the heat above. Our own correction for the longest sound waves, which phono3py's mesh samples poorly, gives 2% of the conductivity. In grains of 100 nm, whose walls scatter every phonon, it is 1.85 W/(m K), or 99% as much. Of the heat in those grains, tunnelling aside, half is carried below 68 cm⁻¹ and nine tenths below 146, and the lowest three branches carry 64%. With the bulk crystal's tunnelling, the conductivity within such a grain is 2.46 W/(m K) along a, 2.13 along b and 0.74 along c. Tunnelling isn't calculated again for the mean values without four-phonon scattering, with one isotope of each element and in grains, but is held at 1.5 W/(m K).", "By the fitted force constants, the lowest optical mode at Γ is 68 cm⁻¹, moving the atoms mostly along c, with 55% of its kinetic energy on O and 45% on K; and the lowest mode of the waves that double the cell, at q = (1/2, 0, 0), is 23 cm⁻¹, moving the atoms mostly along c, with 53% of its kinetic energy on K and 47% on O. Under 40 cm⁻¹ the fit can be off by tens of cm⁻¹, and can hide a weak instability.", "At 600 K its phonons are strongly damped. Heat then also shifts their frequencies, which is left out, and can change the value by a third or more. The widths and the four-phonon share may be too high, and the conductivity too low, since the crystal has stiff bonds, with phonons up to 3590 cm⁻¹, and where such bonds swing, as in a molecular ion, this method can overstate four-phonon scattering. Hydrogen's zero-point motion is large, and its effect on the force constants is left out. In our test, r²SCAN gave LiH 1.5 times its measured conductivity, and NaH 3 times a pressed pellet's.", "In its harmonic spectrum, by frozen waves, a mode at Γ or on the zone's boundary is too soft, beside the calculation's noise, to be sure of its frequency or that it's real."]}, "run_times": {"this_property": ["Drawing of randomly displaced supercells: 2 s on 4 vCPUs (AMD EPYC).", "r²SCAN single point, 84 runs: from 8 s (36 atoms, 2×2×2 k-mesh) to 21 s (48 atoms, 2×2×2 k-mesh) on 4 vCPUs (AMD EPYC), summing to 21 min.", "r²SCAN single point, 38 runs: from 6 s (60 atoms, 6 k-points) to 14 s (60 atoms, 12 k-points) on 16 vCPUs (AMD EPYC), summing to 5.9 min.", "r²SCAN DFPT permittivity and Born charges with their ground state (12 atoms, 60 k-points, further k-points of its own for the field's response): 7 s on 16 vCPUs (AMD EPYC).", "phono3py and FourPhonon, phonon Boltzmann transport with three-phonon scattering and randomly sampled four-phonon processes, after a fit of force constants to given forces (12 atoms, 819 three-phonon q-points): 5.0 min on 16 vCPUs (Intel Xeon).", "Together these used 4.4 vCPU-hours."]}}